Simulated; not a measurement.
{"formula": "AcAgMo2O8", "space_group": "P-3m1", "property": "electric field gradients and quadrupole couplings", "method": {"name": "r²SCAN", "program": "dft", "known_error": "In our tests on 74 crystals, 83 quadrupole couplings of various elements lay typically 10% from the measured ones, and within 25% four times in five, though small ones can be far off."}, "notes": ["The gradients are for atoms at rest. Vzz is the tensor's principal value of largest size. A coupling is the size of eQVzz/h, for the isotope's tabulated quadrupole moment Q (Stone, IAEA, INDC(NDS)-0833, 2021). A site's number counts its element's sites in the structure's order.", "We haven't compared a gradient at Ac with measurement, so the known error doesn't cover it.", "The values leave out spin–orbit coupling.", "The remaining notes are on the crystal's structure and ground state.", "r²SCAN puts Cu's and Ag's filled d levels too high, so such a compound's gap is typically 0.8 to 1.5 eV too narrow, and can close."], "values": {"sites": {"Ag": {"Vzz_1e21_V_per_m2": -0.95, "asymmetry": 0.0}, "Ac": {"Vzz_1e21_V_per_m2": -38.1, "asymmetry": 0.0}, "Mo": {"Vzz_1e21_V_per_m2": 1.34, "asymmetry": 0.0, "isotope": "95Mo", "quadrupole_coupling_size_MHz": 0.712, "highest_NQR_line_MHz": 0.214}, "O1": {"Vzz_1e21_V_per_m2": 0.24, "asymmetry": 0.0, "Vzz_axis": "along c (towards a neighbouring Mo)", "isotope": "17O", "quadrupole_coupling_size_MHz": 0.15, "highest_NQR_line_MHz": 0.045}, "O2": {"Vzz_1e21_V_per_m2": 2.18, "asymmetry": 0.52, "Vzz_axis": "towards a neighbouring Mo", "isotope": "17O", "quadrupole_coupling_size_MHz": 1.35, "highest_NQR_line_MHz": 0.386}}}, "structure": {"cell": {"a": 6.145, "c": 6.817}, "sites": [["Ag", "1a", 0, 0, 0], ["Ac", "1b", 0, 0, 0.5], ["Mo", "2d", "1/3", "2/3", 0.1699], ["O", "2d", "1/3", "2/3", 0.919], ["O", "6i", 0.1743, 0.8257, 0.2561]], "relaxed_in": "r²SCAN", "starting_structure": "a calculated one from the Alexandria database"}, "ground_state": {"method": "r²SCAN", "program": "dft", "energy_above_hull_meV_per_atom": 80, "magnetic_order": "none"}, "notes_on_the_results": {"notes": ["By Löwdin's projections, O1's p orbital along the axis of Vzz holds 1.53 electrons, and the two across it 1.59 each on average; O2's p orbital along the axis of Vzz holds 1.54 electrons, and the two across it 1.66 each on average. These counts move charge from anions to cations, so they compare only between sites with like neighbours, and to about 0.03 electron. In our tests an imbalance of under 0.2 electron followed the gradient poorly."]}, "run_times": {"this_property": ["r²SCAN single point with electric field gradients (12 atoms, 180 k-points): 16 s on 4 vCPUs (Intel Xeon).", "r²SCAN single point (12 atoms, 180 k-points): 21 s on 4 vCPUs (Intel Xeon).", "Together these used 2.5 vCPU-minutes."]}}